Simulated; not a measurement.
{"formula": "Ni2RuInC", "space_group": "P4/mmm", "property": "plasma frequency and Fermi velocity", "method": {"name": "r²SCAN", "program": "The DFT code and BoltzTraP2 26.3.1", "known_error": "In our tests on 28 metals, its plasma frequencies missed the measured ones by 13% in the median and were mostly too high, most of all in the magnets Fe and FeSn, at 1.7 and 2.6 times the measured."}, "notes": ["BoltzTraP2 interpolated the bands from 294 irreducible k-points. The sums over the Fermi surface are at 300 K, without spin–orbit coupling. The plasma frequency is Drude's, unscreened. All electrons are taken to have one mean free path λ, which isn't calculated. Correlations that make electrons heavier are left out."], "structure": {"cell": {"a": 3.898, "c": 3.983}, "sites": [["Ni", "2e", 0, 0.5, 0.5], ["Ru", "1a", 0, 0, 0], ["In", "1c", 0.5, 0.5, 0], ["C", "1b", 0, 0, 0.5]], "relaxed_in": "r²SCAN", "starting_structure": "a calculated one from the Alexandria database"}, "values": {"plasma_frequency_eV": 3.44, "rms_fermi_velocity_1e5_m_per_s": 3.41, "resistivity_times_mean_free_path_1e-16_ohm_m2": 15.3, "lowest_plasma_frequency_eV": 3.09, "highest_plasma_frequency_eV": 4.07, "resistivity_times_mean_free_path_along_best_axis_1e-16_ohm_m2": 10.7, "resistivity_times_mean_free_path_along_worst_axis_1e-16_ohm_m2": 19.5}, "ground_state": {"method": "r²SCAN", "program": "dft", "energy_above_hull_meV_per_atom": 63, "magnetic_order": "none"}, "notes_on_the_results": {"notes": ["The plasma frequency is 3.09 eV in the ab plane and 4.07 along c, with a root mean square of 3.44. On their own k-mesh, these sums have 0.47 states per eV and atom at the Fermi level.", "The resistivity times λ is 19.5 × 10⁻¹⁶ Ω m² in the ab plane and 10.7 along c, with a harmonic mean of 15.3."]}, "run_times": {"this_property": ["r²SCAN single point with band energies, 3 runs (5 atoms, 686 k-points): from 8 s (bands at 128 k-points) to 14 s (bands at 320 k-points) on 4 vCPUs (AMD EPYC), summing to 33 s.", "BoltzTraP2, band interpolation and Boltzmann transport, 2 runs (5 atoms, 3 bands): 3 s (128 irreducible k-points) and 4 s (294 irreducible k-points) on 4 vCPUs (Intel Xeon).", "Together these used 2.7 vCPU-minutes."]}}